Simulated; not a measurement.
{"formula": "Ga2PoS4", "space_group": "I4/m", "property": "spin–orbit splittings at the band edges", "method": {"name": "r²SCAN with spin–orbit coupling", "program": "dft", "known_error": "In our tests on 11 semiconductors with no atom heavier than tellurium, r²SCAN's split-off energies were typically 5% under the measured ones (in Carrier and Wei, arXiv:cond-mat/0403409), while its gaps are usually too narrow, and its spin splittings have had only one test against measurement (Sakano et al., arXiv:1205.3005)."}, "notes": ["The bands, and so the gap, were made self-consistent with spin–orbit coupling, with no atom moved.", "The crystal has an inversion, which with time reversal keeps every level twofold, so no band's spins are split.", "Coordinates of k are in the reciprocal axes of the conventional cell.", "The remaining notes are on the crystal's structure and ground state.", "Nearly all the compounds of Po from which the hull is built are copies of like elements' compounds, so a missing competing phase is likelier than usual."], "caution": "The crystal's structure or ground state is in some doubt; see the notes after the results.", "values": {"r²SCAN_gap_without_the_coupling_eV": 2.01, "r²SCAN_gap_with_the_coupling_eV": 2.1, "valence_top_at": "near k = (0, 0, 0.49)", "conduction_bottom_at": "zone-boundary point k = (1, 0, 0)", "valence_spin_splitting_meV": 0, "valence_spin_splitting_coefficient_α_eV_Å": 0, "conduction_spin_splitting_meV": 0, "conduction_spin_splitting_coefficient_α_eV_Å": 0}, "structure": {"cell": {"a": 7.518, "c": 6.154}, "sites": [["Ga", "4d", 0, 0.5, 0.25], ["Po", "2a", 0, 0, 0], ["S", "8h", 0.155, 0.3341, 0]], "relaxed_in": "r²SCAN", "starting_structure": "a guess, made by putting other elements into another crystal's structure, with its cell estimated from like compounds, by learned potentials and a fit to DFT's volumes"}, "ground_state": {"method": "r²SCAN", "program": "dft", "energy_above_hull_meV_per_atom": 0, "magnetic_order": "none"}, "notes_on_the_results": {"notes": ["Without the coupling, neither edge is a threefold level that lies clear of the other bands, so no split-off energy is given.", "The remaining notes are on the crystal's structure and ground state.", "Spin–orbit coupling narrows the gap in r²SCAN little, if at all. In our tests on such compounds of Pb, Bi or Po, that gap was typically 20 to 30% narrower than HSE06's, which may itself be too wide."]}, "run_times": {"this_property": ["r²SCAN+SOC single point with band energies (7 atoms, 45 k-points, with a search for the band edges over many further k-points): 33 s on 16 vCPUs (AMD EPYC)."]}}